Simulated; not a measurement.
{"formula": "Sr2CdPtO6", "space_group": "P2_1/c", "property": "magnetic ground state among collinear orders", "method": {"name": "r²SCAN", "program": "dft", "known_error": "On oxides and halides that come out as metals without a U in our tests, it told rightly whether a magnet has a net moment or is an antiferromagnet in 25 of 44, and gave moments to 32 of 38 that have no magnetic order. Its competing phases and elements may have used any of our builds. Put on one zero, their energies agreed within 0.13 meV per atom in nine of ten, but about one magnetic run in fifty ended in another state."}, "notes": ["The moments are spins alone, and a site's is that within a sphere whose radius is about 0.4 of its atom's shortest bond.", "A label such as O1 counts that element's sites, in the structure's order.", "The values with spin–orbit coupling rest on a further run, with no atom moved and the spins started along c. All the others leave it out.", "Without a U, r²SCAN can turn an insulating oxide or halide with moments into a metal.", "The magnetic orders were compared without spin–orbit coupling, which is strong on Pt, and can change which is lowest.", "r²SCAN can give a metal moments that are too large, or that the real one lacks, and can choose the wrong order."], "caution": "Some of these results are doubtful; see the notes after them.", "values": {"magnetic_order": "ferromagnetic", "kind_of_order_is_decided_in_this_method": true, "net_moment_μB_per_formula_unit": 2.0, "magnetisation_T": 0.17, "site_moments_μB": {"Pt": 0.6, "O1": 0.17, "O2": 0.2, "O3": 0.18}, "spin_polarisation_at_fermi_level_percent": -100, "whole_band_gap_of_the_insulating_spin_eV": 2.37, "with_spin_orbit": {"sizes_of_spin_moments_μB": {"Pt": 0.47, "O": 0.14}, "net_spin_moment_μB_per_formula_unit": 1.55}, "without_it_on_the_same_k_points": {"sizes_of_spin_moments_μB": {"Pt": 0.6, "O": 0.18}, "net_spin_moment_μB_per_formula_unit": 2.0}, "list_of_orders": [{"order": "parallel spins", "energy_meV_per_magnetic_atom": 0}, {"order": "spins opposed in half of the Pt–Pt pairs at 5.72 Å and half at 5.76 Å", "energy_meV_per_magnetic_atom": 14.7}, {"order": "spins opposed in none of the Pt–Pt pairs at 5.72 Å and half at 5.76 Å", "energy_meV_per_magnetic_atom": 23}, {"order": "spins opposed in all of the Pt–Pt pairs at 5.72 Å and all at 5.76 Å", "energy_meV_per_magnetic_atom": 26}]}, "structure": {"cell": {"a": 5.719, "b": 5.865, "c": 9.91, "beta": 124.96}, "sites": [["Sr", "4e", 0.2604, 0.0492, 0.7498], ["Cd", "2a", 0, 0, 0], ["Pt", "2d", 0.5, 0, 0.5], ["O", "4e", 0.1825, 0.0275, 0.2676], ["O", "4e", 0.2648, 0.6872, 0.0407], ["O", "4e", 0.3644, 0.225, 0.0486]], "relaxed_in": "r²SCAN", "starting_structure": "a calculated one from the Alexandria database"}, "ground_state": {"method": "r²SCAN", "program": "dft", "energy_above_hull_meV_per_atom": 56}, "notes_on_the_results": {"notes": ["By their coarse meshes of k-points, the list's energies can be several meV off.", "The polarisation is averaged over about 0.1 eV, and is negative since it favours the minority spin.", "This is the lowest state found from ten collinear starts. The list's distances and energies, per Pt, are from rougher runs with fewer k-points, on the structure relaxed from parallel spins. With the two compared states relaxed and with the full k-points, the best other state of short period (spins opposed in all of the pairs at 5.72 Å and all at 5.76 Å) lies 20 meV per Pt higher. An order that turns over less often, as with two layers up and two down, or unevenly, as with one spin in four, lies closer to parallel spins, at +14.0 meV per Pt with the full k-points, but isn't counted as the best other state. The list leaves out further states, from +31 up.", "It is a half-metal, with its gap in the majority spin.", "Spin–orbit coupling takes the ground state's density of states at the Fermi level from 0.47 to 0.22 per eV per atom.", "By the formula's charges, its Pt has four 5d electrons, and in an octahedron spin–orbit coupling usually leaves such an ion with no moment (J = 0). So the real crystal may well have no moments on Pt, and no order of them. In our tests K₂OsBr₆ and Ba₂YIrO₆ kept their moments even with the coupling, though both are really non-magnetic (Warzanowski et al., doi:10.1103/PhysRevB.108.125120, 2023; and Hammerath et al., arXiv:1707.06027, 2017)."]}}